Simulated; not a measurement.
{"formula": "SrSnO3", "space_group": "Imma", "property": "band gap under pressure", "method": {"name": "r²SCAN, from cells of slightly less and more volume with the shape and atoms relaxed, at 0 K", "program": "dft", "known_error": "In our tests of r²SCAN on nine mostly stiff crystals without moments, the gap's dE/d ln V was on average 1.0 eV from the measured one and its dE/dP 7 meV per GPa, though a soft crystal's error per GPa can be many times that."}, "notes": ["The slopes leave out spin–orbit coupling, which can change them.", "The remaining notes are on the crystal's structure and ground state.", "The gap in r²SCAN is typically 20 to 30% too narrow, by our tests."], "values": {"gap_slope_with_pressure_meV_per_GPa": 68.8, "gap_slope_with_log_volume_eV": -11.2, "least_direct_gap_slope_with_log_volume_eV": -11.2, "hydrostatic_bulk_modulus_GPa": 162}, "structure": {"cell": {"a": 5.717, "b": 8.05, "c": 5.763}, "sites": [["Sr", "4e", 0, 0.25, 0.4927], ["Sn", "4a", 0, 0, 0], ["O", "4e", 0, 0.25, 0.9267], ["O", "8g", 0.25, 0.0402, 0.25]], "relaxed_in": "r²SCAN", "starting_structure": "a calculated one from the Materials Project"}, "ground_state": {"method": "r²SCAN", "program": "dft", "energy_above_hull_meV_per_atom": 0, "band_gap_eV": 2.56, "band_gap_with_spin_orbit_eV": 2.56, "magnetic_order": "none"}, "notes_on_the_results": {"notes": ["With 2% less and more volume (steps of 0.02 in ln V), and the shape and atoms relaxed, the pressure changes by +3.40 and −3.10 GPa, which is a bulk modulus of 162 GPa. Each 1% of volume changes a by 0.36%, b by 0.37% and c by 0.27%.", "The r²SCAN gap changes by +227 meV when squeezed and by −220 meV when stretched, so dE/d ln V is −11.17 eV and dE/dP is 68.8 meV per GPa.", "The least direct gap changes by +227 meV when squeezed and by −221 meV when stretched, so its dE/d ln V is −11.19 eV and its dE/dP is 68.9 meV per GPa."]}, "run_times": {"this_property": ["r²SCAN relaxation in a fixed cell, 6 runs (10 atoms, 300 k-points): from 4 s (1 step) to 26 s (5 steps) on 16 vCPUs (AMD EPYC), summing to 89 s.", "r²SCAN single point with band energies, 3 runs (10 atoms, 4×4×4 k-mesh, bands at 55 k-points): 5 to 6 s each on 4 vCPUs (AMD EPYC), summing to 17 s.", "Together these used 25 vCPU-minutes."]}}